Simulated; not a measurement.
{"formula": "CaLaS2", "space_group": "P4/mmm", "property": "plasma frequency and Fermi velocity", "method": {"name": "r²SCAN", "program": "The DFT code and BoltzTraP2 26.3.1", "known_error": "In our tests on 28 metals, its plasma frequencies missed the measured ones by 13% in the median and were mostly too high, most of all in the magnets Fe and FeSn, at 1.7 and 2.6 times the measured."}, "notes": ["BoltzTraP2 interpolated the bands from 205 irreducible k-points. The sums over the Fermi surface are at 300 K, without spin–orbit coupling. The plasma frequency is Drude's, unscreened. All electrons are taken to have one mean free path λ, which isn't calculated. Correlations that make electrons heavier are left out."], "structure": {"cell": {"a": 4.103, "c": 5.821}, "sites": [["Ca", "1a", 0, 0, 0], ["La", "1d", 0.5, 0.5, 0.5], ["S", "1b", 0, 0, 0.5], ["S", "1c", 0.5, 0.5, 0]], "relaxed_in": "r²SCAN", "starting_structure": "a calculated one from the Open Quantum Materials Database"}, "values": {"plasma_frequency_eV": 4.39, "rms_fermi_velocity_1e5_m_per_s": 7.63, "resistivity_times_mean_free_path_1e-16_ohm_m2": 19.7, "lowest_plasma_frequency_eV": 4.17, "highest_plasma_frequency_eV": 4.5, "resistivity_times_mean_free_path_along_best_axis_1e-16_ohm_m2": 18.9, "resistivity_times_mean_free_path_along_worst_axis_1e-16_ohm_m2": 21.6}, "ground_state": {"method": "r²SCAN", "program": "dft", "energy_above_hull_meV_per_atom": 52, "magnetic_order": "none"}, "notes_on_the_results": {"notes": ["The plasma frequency is 4.50 eV in the ab plane and 4.17 along c, with a root mean square of 4.39. On their own k-mesh, these sums have 0.31 states per eV and atom at the Fermi level.", "The resistivity times λ is 18.9 × 10⁻¹⁶ Ω m² in the ab plane and 21.6 along c, with a harmonic mean of 19.7."]}, "run_times": {"this_property": ["r²SCAN single point with band energies, 3 runs (4 atoms, 490 k-points): from 8 s (bands at 84 k-points) to 13 s (bands at 320 k-points) on 4 vCPUs (AMD EPYC), summing to 30 s.", "BoltzTraP2, band interpolation and Boltzmann transport, 2 runs (4 atoms, 2 bands): 6 s (205 irreducible k-points) and 7 s (84 irreducible k-points) on 4 vCPUs (Intel Xeon).", "Together these used 2.9 vCPU-minutes."]}}